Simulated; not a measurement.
{"formula": "Na3MoF7", "space_group": "Cm", "property": "orbital make-up of the electronic states", "method": {"name": "r²SCAN+U (U = 2.7 eV on Mo), with Löwdin's projections of the states", "program": "our DFT code", "known_error": "In our tests on eleven compounds of Cr to Ni, VASP's U, which acts on other orbitals than our DFT code's, gave the d states 1 to 9 points more of the valence edge, in one made the lowest empty state another band's, and moved the d states' centre up by up to 0.4 eV and the anion's p down by up to 0.6 in the five where those were compared, while another choice of orbitals often changes a share by 10 to 60% of itself."}, "notes": ["Our DFT code projects the states on free atoms' orbitals, made orthogonal by Löwdin's method, and our own script averages over energy, so counts and shares are approximate.", "A shell's centre is the mean energy of the middle 80% of its filled states, over all its element's atoms, and its marks are the means around their 10% and 90% points. Its count includes its share of the bonds, so a formally empty shell has one too.", "What a shell has below the lowest energy that is counted, as in the 2s bands of N, O and F, is left out, so its count can be short.", "Energies are from the valence-band top, and states are counted down to −12 eV. A shell may have gaps between its marks, so its centre is a mean and needn't be a level. Weight in a distant band can pull a mark far out, and the centre too.", "The U lowers the filled states of the shell that it acts on and raises the empty ones, so these figures depend on its size.", "The shares of the highest filled and the lowest empty state are means over any states that are degenerate with them. Those within 0.3 eV can differ, since a flatter band nearby can outweigh that state.", "The rest of the states lies in shells that aren't named, such as most elements' outer s, or in no orbital, as between the atoms. Most metals' empty p shells aren't projected on, so their neighbours' counts and shares take in part of that weight.", "The remaining notes are on the crystal's structure and ground state.", "The gap in r²SCAN+U may be too narrow, but a U on Mo or W can also open a gap in a crystal that is really a metal.", "r²SCAN+U can choose the wrong magnetic order, or give one to a crystal that really has none."], "caution": "The crystal's structure or ground state is in some doubt; see the notes after the results.", "values": {"filled_shells": {"Mo 4d": {"electrons_per_atom": 3.4, "centre_eV": -3.62, "lower_mark_eV": -5.9, "upper_mark_eV": 0.0}, "F 2p": {"electrons_per_atom": 5.7, "centre_eV": -3.79, "lower_mark_eV": -5.4, "upper_mark_eV": -2.5}}, "shares_within_0.3_eV_of_the_valence_band_top_percent": {"Mo 4d": 60, "F 2p": 36, "the rest": 4}, "shares_within_0.3_eV_of_the_conduction_band_bottom_percent": {"Mo 4d": 71, "F 2p": 23, "the rest": 6}, "shares_of_the_highest_filled_state_percent": {"Mo 4d": 59, "F 2p": 38, "the rest": 3}, "shares_of_the_lowest_empty_state_percent": {"Mo 4d": 71, "F 2p": 22, "the rest": 7}, "other_spins_edge_below_the_valence_band_top_eV": 2.13, "other_spins_edge_above_the_conduction_band_bottom_eV": 0.81, "top_and_bottom_have_opposite_spins": false}, "structure": {"cell": {"a": 7.458, "b": 7.805, "c": 6.036, "beta": 123.75}, "sites": [["Na", "2a", 0, 0, 0], ["Na", "4b", 0.0286, 0.2718, 0.5701], ["Mo", "2a", 0.4777, 0, 0.0345], ["F", "2a", 0.1522, 0, 0.7593], ["F", "2a", 0.3571, 0, 0.2683], ["F", "2a", 0.6567, 0, 0.877], ["F", "4b", 0.1805, 0.3347, 0.3142], ["F", "4b", 0.3985, 0.2299, 0.8438]], "relaxed_in": "r²SCAN+U (U = 2.7 eV on Mo)", "starting_structure": "a calculated one from the Alexandria database"}, "ground_state": {"method": "r²SCAN+U", "program": "our DFT code", "energy_above_hull_meV_per_atom": 1, "magnetic_order": "ferromagnetic", "kind_of_order_is_decided_in_this_method": false}, "notes_on_the_results": {"notes": ["The remaining notes are on the crystal's structure and ground state.", "The magnetic order is undecided, since the lowest states are too close to rank with confidence.", "The gap depends on the order: in r²SCAN+U and on the same k-points, another state, with opposed spins and no net moment, has a gap that is 0.07 eV wider.", "The electrons with a U may settle in several states, and this is the lowest that a search found in this cell."]}, "run_times": {"this_property": ["Our DFT code, r²SCAN+U single point with density of states (11 atoms, 5×5×5 k-mesh, 1,584-point k-mesh for the density of states, spin-polarised): 40 s on 16 vCPUs (AMD EPYC)."]}}